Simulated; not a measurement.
{"formula": "MoFe3Pt12", "space_group": "P4/mmm", "property": "orbital make-up of the electronic states", "method": {"name": "r²SCAN, with Löwdin's projections of the states", "program": "our DFT code", "known_error": "In our tests on 61 crystals, our DFT code and VASP agreed within 0.05 eV on a centre and 1 point on a share nine times in ten, but another choice of orbitals often changes a share by 10 to 60% of itself, and typically moves a centre by 0.1 eV, or by 0.3 for an early metal's d and 0.7 for a metal's p."}, "notes": ["Our DFT code projects the states on free atoms' orbitals, made orthogonal by Löwdin's method, and our own script averages over energy, so counts and shares are approximate.", "A shell's centre is the mean energy of the middle 80% of its filled states, over all its element's atoms, and its marks are the means around their 10% and 90% points. Its count includes its share of the bonds, so a formally empty shell has one too.", "Energies are from the Fermi level, and states are counted down to −12 eV, or −17 for Mo 4d. A shell may have gaps between its marks, so its centre is a mean and needn't be a level. Weight in a distant band can pull a mark far out, and the centre too.", "Densities of states are of both spins, and are converged to about 5%, except beside narrow peaks and in dips. Those at the Fermi level are averaged over about 0.1 eV, so beside a steep edge they take in its tail.", "The rest of the states lies in shells that aren't named, such as most elements' outer s, or in no orbital, as between the atoms. Most metals' empty p shells aren't projected on, so their neighbours' counts and shares take in part of that weight.", "These states are calculated without spin–orbit coupling, which would split Pt 5d.", "The remaining notes are on the crystal's structure and ground state.", "r²SCAN puts the magnetic metals Cr, Fe and Co too low in energy beside many of their compounds, so one that has been made can seem unstable, most of all where that element is among its competing phases.", "r²SCAN can give a metal moments that are too large, or that the real one lacks, and can choose the wrong order."], "caution": "The crystal's structure or ground state is in some doubt; see the notes after the results.", "values": {"filled_shells": {"Mo 4d": {"electrons_per_atom": 5.1, "centre_eV": -3.59, "lower_mark_eV": -6.8, "upper_mark_eV": -0.5}, "Fe 3d": {"electrons_per_atom": 6.3, "centre_eV": -4.21, "lower_mark_eV": -6.2, "upper_mark_eV": -1.4}, "Pt 5d": {"electrons_per_atom": 9.0, "centre_eV": -3.8, "lower_mark_eV": -6.4, "upper_mark_eV": -1.2}}, "states_at_the_fermi_level_per_eV_per_atom": 0.67, "mean_states_per_eV_per_atom_in_ranges_from_the_fermi_level": {"−1.5 to 0 eV": 0.8, "−0.3 to 0 eV": 0.75, "0 to 0.3 eV": 0.67, "0 to 1.5 eV": 0.95}, "shares_at_the_fermi_level_percent": {"Pt 5d": 68, "Fe 3d": 15, "Mo 4d": 12, "the rest": 5}, "states_at_the_fermi_level_per_eV_per_atom_of_its_element": {"Mo 4d": 1.27, "Fe 3d": 0.53, "Pt 5d": 0.6}}, "structure": {"cell": {"a": 3.896, "c": 15.618}, "sites": [["Mo", "1a", 0, 0, 0], ["Fe", "1b", 0, 0, 0.5], ["Fe", "2g", 0, 0, 0.2562], ["Pt", "1c", 0.5, 0.5, 0], ["Pt", "1d", 0.5, 0.5, 0.5], ["Pt", "2h", 0.5, 0.5, 0.2508], ["Pt", "4i", 0, 0.5, 0.125], ["Pt", "4i", 0, 0.5, 0.3758]], "relaxed_in": "r²SCAN", "starting_structure": "a calculated one from the Alexandria database"}, "ground_state": {"method": "r²SCAN", "program": "our DFT code", "energy_above_hull_meV_per_atom": 16, "magnetic_order": "ferrimagnetic", "kind_of_order_is_decided_in_this_method": false}, "notes_on_the_results": {"notes": ["Within 1.5 eV of the Fermi level the density of states, per eV and atom and averaged over about 0.1 eV, is highest (1.72) at +0.80 eV. It stays above half of that from +0.33 to +1.08 eV. Within 1.5 eV of the Fermi level it is lowest (0.46) at the upper end of that range.", "The remaining notes are on the crystal's structure and ground state.", "The magnetic order is undecided, since the lowest states are too close to rank with confidence."]}, "run_times": {"this_property": ["Our DFT code, r²SCAN single point with density of states (32 atoms, 135 k-points, 765-point k-mesh for the density of states, spin-polarised): 12 min on 16 vCPUs (Intel Xeon)."]}}